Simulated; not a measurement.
{"formula": "Pt2AuB", "space_group": "R-3m", "property": "optical response and colour of a metal", "method": {"name": "r²SCAN", "program": "dft", "known_error": "In our tests on 21 metals, its reflectance near 633 nm missed the measured one by 4 percentage points in the median, but by 19 to 28 in copper, TiN and AuAl₂, and in an earlier test by 38 in VN."}, "notes": ["The spectrum is that of independent particles, without local fields or spin–orbit coupling. The free electrons' damping isn't calculated, but taken as 0.1 eV. The transitions between bands are smeared by 0.1 eV, and their lifetimes, which would smooth peaks and dips, are left out.", "A reflectance is a flat surface's at normal incidence, and the colour is that of its mirror reflection in daylight. They and ε are means over polarisations. The film is free-standing and has that mean ε, and the sunlight is AM1.5G. The sphere is far smaller than the wavelength, and a value for a range is a mean over photon energy.", "r²SCAN puts the filled d bands of Au too high, so any transitions from them begin too low, in a true metal by some tenths of an eV.", "The lowest plasmon is taken as the first energy at which ε₁ rises through zero with an ε₂ under 2, or under 5 if that zero is sharp. The strongest peak of energy loss can lie far higher. Over 8 eV ε₁ often grazes zero, so the plasmon can be many eV wide, and another zero could have counted. Its energy hasn't been tested against measurement."], "values": {"unscreened_plasma_energy_of_free_electrons_eV": 4.47, "least_unscreened_plasma_energy_over_polarisations_eV": 3.28, "polarisation_of_plasmon_and_onset": "along c", "lowest_plasmon_eV": 20.76, "interband_onset_eV": null, "reflectance_percent": {"450 nm": 46, "550 nm": 54, "633 nm": 57, "650 nm": 57}, "permittivity_at_633_nm": {"ε1": -2.4, "ε2": 24}, "interband_ε2": {"0.5 eV": 2.6, "0.75 eV": 2.7, "1 eV": 14, "1.25 eV": 43, "1.5 eV": 39, "2 eV": 23, "3 eV": 11, "5 eV": 11}, "plasmonic_quality_−ε1/ε2_at_633_nm": 0.1, "colour_CIELAB": {"L*": 78, "a*": 1, "b*": 9, "C*": 9}, "sunlight_absorbed_by_an_opaque_piece_percent": 43, "daylight_through_a_10_nm_film_percent": 25, "width_of_hyperbolic_range_eV": 0.38, "absorption_of_a_small_sphere_in_water_um2_per_um3": {"400 to 700 nm": 16, "700 to 1350 nm": 4.3}, "mean_interband_ε2_from_800_to_2500_nm": 21}, "structure": {"cell": {"a": 3.278, "c": 18.696}, "sites": [["Pt", "6c", 0, 0, 0.2231], ["Au", "3a", 0, 0, 0], ["B", "3b", 0, 0, 0.5]], "relaxed_in": "r²SCAN", "starting_structure": "a calculated one from the Alexandria database"}, "ground_state": {"method": "r²SCAN", "program": "dft", "energy_above_hull_meV_per_atom": 67, "magnetic_order": "none"}, "notes_on_the_results": {"notes": ["The free electrons' plasma energy is 4.47 eV (3.3 across c and 6.2 along c). The plasmon is given for light polarised along c, where the crystal conducts best. That polarisation's ε₁ first rises through zero at 1.90 eV, but with an ε₂ of 15 that is too damped to count as a plasmon. The lowest zero that is sharp, or has little loss, is the plasmon at 20.76 eV.", "Up to 8 eV, the mean ε₂ of the transitions between bands has a local peak of 42 at 1.3 eV. For light polarised along c, the ε₂ of the transitions between bands is already over 1 at 0.3 eV, the lowest energy that is looked at, so no onset is given. A clear window, in which it stays under 1 just above the plasmon, is looked for only where the plasmon lies under 5 eV.", "At 633 nm, by axis, ε is −3.6 + 28i across c and 0.14 + 15i along c. Depending on the polarisation, it reflects 61% across c and 49% along c, a contrast of 13 points by the unrounded values.", "The absorption of a small sphere of it in water has no strong, clear peak between 0.5 and 5 eV, but rises to 42 μm² per μm³ by 5 eV. The sphere's plasmon needs ε₁ near −3.5 and a small ε₂.", "From 0.58 eV to 0.96 eV the crystal is hyperbolic: ε₁ is negative for one polarisation and positive for another, and in both larger in size than ε₂. The loss matters least at 0.66 eV, where ε is 16 + 4.4i across c and −67 + 18i along c. Its lower end is set by the positive ε₁, and just beyond it ε is 5.7 + 6.4i across c. Its upper end is set by the negative ε₁, and just beyond it ε is −16 + 17i along c."]}, "run_times": {"this_property": ["r²SCAN single point with independent-particle optics (4 atoms, 1,323 k-points, 59 bands, k·p interpolation between the k-points): 40 s on 4 vCPUs (AMD EPYC)."]}}